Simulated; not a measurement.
{"formula": "NaTcO4", "space_group": "I4_1/a", "property": "phonon spectrum", "method": {"name": "harmonic phonons by finite displacements in r²SCAN", "program": "The DFT code for the forces and phonopy 4.13 for the interpolation, with our own scripts for the force constants and sums", "known_error": "In our tests of r²SCAN on insulators without moments, the highest optical frequency at Γ, without any longitudinal shift, was typically 1.3% from the measured one (91 crystals) and the entropy at 298 K 1.2% (62), with nine in ten within about 6 and 4%, but one soft polar mode was 30% too low."}, "notes": ["The force constants are from frozen waves at 4 distinct wavevectors, on a superlattice that is at least 10 Å across.", "The LO–TO splitting is from Born charges and ε∞ found by perturbation theory with r²SCAN.", "The optical frequencies at Γ are without the shift of the longitudinal modes.", "The sums over the modes are given whether or not the crystal survives to each temperature, and leave out anharmonicity and thermal expansion.", "An instability between the calculated wavevectors could be missed, as could a weak one to a uniform strain.", "The Debye temperature is that of a Debye spectrum with the same mean frequency, and can lie far from the usual one, which rests on the sound waves.", "The dispersion's lines are in the reciprocal axes of the conventional cell, and run from Γ up to the wave that doubles the primitive cell. A point with * is interpolated, which is least sure for the lowest branches, and can make a real mode imaginary. At ζ = 0 the longitudinal modes have their shift for that direction.", "Wavevectors q are in the reciprocal axes of the conventional cell.", "The remaining notes are on the crystal's structure and ground state.", "The gap in r²SCAN is typically 20 to 30% too narrow, by our tests."], "caution": "The crystal's structure or ground state is in some doubt; see the notes after the results.", "values": {"has_imaginary_modes": false, "highest_frequency_cm-1": 966, "optical_frequencies_at_gamma_cm-1": [100, 102, 102, 112, 112, 131, 131, 132, 132, 136, 149, 159, 189, 189, 218, 293, 321, 322, 322, 327, 364, 379, 388, 390, 390, 886, 894, 894, 906, 906, 937, 939, 941], "highest_longitudinal_frequency_at_gamma_cm-1": 966, "frequencies_at_zone_boundary_cm-1": {"q = (0, 0, 1)": [45, 45, 67, 67, 86, 86, 119, 119, 123, 123, 142, 142, 154, 154, 178, 178, 187, 187, 320, 320, 330, 330, 353, 353, 375, 375, 395, 395, 879, 879, 922, 922, 937, 937, 952, 952], "q = (1/2, 0, 1/2)": [54, 54, 78, 92, 98, 100, 112, 122, 125, 130, 132, 151, 160, 162, 163, 171, 193, 198, 305, 320, 321, 339, 340, 367, 376, 378, 383, 398, 891, 894, 907, 907, 918, 939, 941, 963], "q = (1/2, 1/2, 0)": [68, 68, 92, 92, 95, 95, 122, 122, 130, 130, 141, 141, 155, 155, 174, 174, 178, 178, 309, 309, 327, 327, 355, 355, 378, 378, 389, 389, 896, 896, 916, 916, 930, 930, 943, 943]}, "dispersion_cm-1": {"(ζ, 0, 0)": {"ζ = 0": [0, 0, 0, 100, 102, 103, 112, 112, 131, 131, 132, 136, 149, 159, 189, 189, 190, 218, 293, 321, 322, 327, 339, 364, 379, 388, 390, 390, 886, 894, 894, 906, 937, 939, 941, 966], "ζ = 1/2*": [54, 61, 69, 92, 98, 105, 111, 117, 124, 131, 141, 147, 155, 161, 168, 177, 190, 195, 308, 312, 324, 340, 344, 366, 373, 381, 381, 398, 889, 898, 902, 910, 916, 939, 942, 964], "ζ = 1": [45, 45, 67, 67, 86, 86, 119, 119, 123, 123, 142, 142, 154, 154, 178, 178, 187, 187, 320, 320, 330, 330, 353, 353, 375, 375, 395, 395, 879, 879, 922, 922, 937, 937, 952, 952]}, "(ζ, ζ, 0)": {"ζ = 0": [0, 0, 0, 100, 102, 103, 112, 112, 131, 131, 132, 136, 149, 159, 189, 189, 190, 218, 293, 321, 322, 327, 339, 364, 379, 388, 390, 390, 886, 894, 894, 906, 937, 939, 941, 966], "ζ = 1/4*": [45, 48, 70, 92, 100, 110, 115, 121, 122, 127, 135, 142, 153, 168, 175, 180, 188, 201, 298, 313, 323, 334, 349, 363, 374, 377, 387, 395, 890, 898, 907, 911, 922, 938, 943, 955], "ζ = 1/2": [68, 68, 92, 92, 95, 95, 122, 122, 130, 130, 141, 141, 155, 155, 174, 174, 178, 178, 309, 309, 327, 327, 355, 355, 378, 378, 389, 389, 896, 896, 916, 916, 930, 930, 943, 943]}, "(0, 0, ζ)": {"ζ = 0": [0, 0, 0, 100, 102, 102, 112, 112, 131, 131, 132, 132, 149, 159, 167, 189, 189, 218, 319, 321, 322, 322, 327, 364, 379, 390, 390, 390, 894, 894, 906, 906, 937, 939, 941, 960], "ζ = 1/2*": [27, 27, 46, 84, 84, 100, 119, 119, 126, 126, 138, 138, 150, 159, 164, 187, 187, 204, 319, 322, 322, 331, 342, 354, 379, 385, 392, 392, 884, 884, 916, 916, 937, 937, 945, 958], "ζ = 1": [45, 45, 67, 67, 86, 86, 119, 119, 123, 123, 142, 142, 154, 154, 178, 178, 187, 187, 320, 320, 330, 330, 353, 353, 375, 375, 395, 395, 879, 879, 922, 922, 937, 937, 952, 952]}}, "density_of_states": {"bin_width_cm-1": 50, "percent_of_modes": [2, 12, 20, 16, 1, 0, 13, 15, 0, 0, 0, 0, 0, 0, 0, 0, 0, 5, 15, 2]}, "mean_frequency_cm-1": 366, "mean_frequency_by_element_cm-1": {"Na": 137, "Tc": 291, "O": 442}, "debye_temperature_of_the_mean_frequency_K": 702, "widest_gap_cm-1": 480, "branch_groups": [{"branches": 18, "range_cm-1": [0, 218], "kinetic_energy_percent": {"O": 45, "Na": 33, "Tc": 22}}, {"branches": 10, "range_cm-1": [293, 399], "kinetic_energy_percent": {"O": 91}}, {"branches": 8, "range_cm-1": [879, 966], "kinetic_energy_percent": {"O": 85, "Tc": 15}}], "zero_point_energy_meV_per_atom": 68.0, "vibrational_free_energy_meV_per_atom": {"50 K": 68, "100 K": 65, "200 K": 52, "298 K": 30, "600 K": -70, "1000 K": -257}, "vibrational_entropy_J_per_K_mol_atoms": {"50 K": 2.6, "100 K": 7.9, "200 K": 17.2, "298 K": 24.2, "600 K": 38.8, "1000 K": 50.8}, "isochoric_heat_capacity_J_per_K_mol_atoms": {"50 K": 5.0, "100 K": 10.6, "200 K": 16.1, "298 K": 18.8, "600 K": 22.6, "1000 K": 24.0}, "isochoric_specific_heat_at_298_K_J_per_g_K": 0.611, "mean_on_site_force_constant_N_per_m": {"Na": 27, "Tc": 1111, "O": 278}, "rms_displacement_along_one_axis_at_298_K_Å": {"Na": 0.151, "Tc": 0.11, "O": 0.135}, "rms_displacement_along_one_axis_at_0_K_Å": {"Na": 0.076, "Tc": 0.041, "O": 0.067}, "rms_displacement_by_axis_at_298_K_Å": {"Na": {"c": 0.148, "perpendicular to c": 0.153}, "Tc": {"c": 0.117, "perpendicular to c": 0.106}, "O": {"c": 0.141, "perpendicular to c": 0.132}}}, "structure": {"origin_choice": 2, "cell": {"a": 5.305, "c": 11.659}, "sites": [["Na", "4a", 0, 0.25, 0.125], ["Tc", "4b", 0, 0.25, 0.625], ["O", "16f", 0.133, 0.0177, 0.7078]], "relaxed_in": "r²SCAN", "starting_structure": "a calculated one from the Open Quantum Materials Database"}, "ground_state": {"method": "r²SCAN", "program": "dft", "energy_above_hull_meV_per_atom": 0, "magnetic_order": "none"}, "notes_on_the_results": {"notes": ["The zone's boundary is listed only where a wave doubles the cell. The softest mode there has 49% of its kinetic energy on Tc and 48% on O, and moves the atoms mostly perpendicular to c. O moves furthest.", "The remaining notes are on the crystal's structure and ground state.", "Learned potentials relaxed some other structures of this formula and put them higher, and DFT didn't calculate them, so one may still be lower."]}, "run_times": {"this_property": ["r²SCAN single point, 11 runs (12 atoms, 128 k-points): 10 to 22 s each on 4 vCPUs (AMD EPYC), summing to 3.7 min.", "r²SCAN single point, 32 runs (24 atoms, 64 k-points): 10 to 16 s each on 16 vCPUs (AMD EPYC), summing to 7.0 min.", "r²SCAN DFPT permittivity and Born charges with their ground state (12 atoms, 75 k-points, further k-points of its own for the field's response): 8 s on 16 vCPUs (AMD EPYC).", "phonopy, phonon spectrum and thermal properties from given force constants (12 atoms): 6 s on 4 vCPUs (AMD EPYC).", "phonopy, phonon density of states from given force constants (12 atoms): 3 s on 4 vCPUs (AMD EPYC).", "phonopy, phonon dispersion from given force constants (12 atoms): 1 s on 4 vCPUs (AMD EPYC).", "Together these used 2.2 vCPU-hours."]}}